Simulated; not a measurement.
{"formula": "Ho5Pt4", "space_group": "Pnma", "property": "Bader charges", "method": {"name": "r²SCAN, with Bader's analysis of the density", "program": "our DFT code", "known_error": "In our tests on ten compounds of lanthanides with 4f in the core, our DFT code's charge on the lanthanide was 0.03 to 0.08 e higher than VASP's, and no other element's differed by more."}, "notes": ["Sites are numbered by element in the order of the structure's list, and are given only where an element's atoms differ by 0.05 e or more.", "A Bader charge is not an oxidation state: in a salt it's usually smaller, and in an alloy it also counts how the atoms share the space.", "Our own script averages the atoms' charges, and gives any maximum of the density on a bond between two like atoms of a non-metal or metalloid to those atoms.", "Electrons between the atoms, as in an electride, count as an atom's unless the density has a maximum there.", "The values leave out spin–orbit coupling.", "The remaining notes are on the crystal's structure and ground state.", "Ho is calculated as trivalent, with its 4f electrons held in the core, so their moment and levels are left out. Its PAW file is pslibrary's, regenerated with an added f projector that was set by agreement with VASP."], "values": {"mean_charges_e": {"Ho": 1.58, "Pt": -1.98}, "charges_of_unlike_sites_e": {"Ho1": 1.5, "Ho2": 1.64, "Ho3": 1.57, "Pt1": -1.89, "Pt2": -1.86, "Pt3": -2.09}, "mean_basin_volumes_Å3": {"Ho": 16.3, "Pt": 30.0}}, "structure": {"cell": {"a": 7.433, "b": 14.439, "c": 7.512}, "sites": [["Ho", "4c", 0.1829, 0.25, 0.0112], ["Ho", "8d", 0.0009, 0.5932, 0.6804], ["Ho", "8d", 0.1557, 0.6222, 0.1664], ["Pt", "4c", 0.0481, 0.25, 0.6134], ["Pt", "4c", 0.3167, 0.25, 0.3579], ["Pt", "8d", 0.1851, 0.0413, 0.9665]], "relaxed_in": "r²SCAN", "starting_structure": "a calculated one from the Materials Project"}, "ground_state": {"method": "r²SCAN", "program": "our DFT code", "energy_above_hull_meV_per_atom": 6, "magnetic_order_without_4f_moments": "none"}, "run_times": {"this_property": ["Our DFT code, r²SCAN single point with Bader charges (36 atoms, 144 k-points): 86 s on 16 vCPUs (AMD EPYC)."]}}